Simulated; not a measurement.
{"formula": "LaCeAg2Sb4", "space_group": "P4mm", "property": "orbital make-up of the electronic states", "method": {"name": "r²SCAN+rVV10, with Löwdin's projections of the states", "program": "our DFT code", "known_error": "In our tests on 61 crystals, our DFT code and VASP agreed within 0.05 eV on a centre and 1 point on a share nine times in ten, but another choice of orbitals often changes a share by 10 to 60% of itself, and typically moves a centre by 0.1 eV, or by 0.3 for an early metal's d and 0.7 for a metal's p."}, "notes": ["Our DFT code projects the states on free atoms' orbitals, made orthogonal by Löwdin's method, and our own script averages over energy, so counts and shares are approximate.", "A shell's centre is the mean energy of the middle 80% of its filled states, over all its element's atoms, and its marks are the means around their 10% and 90% points. Its count includes its share of the bonds, so a formally empty shell has one too.", "Energies are from the Fermi level, and states are counted down to −12 eV, or −17 for La 5d, Ce 5d, Sb 5s and Sb 5p. A shell may have gaps between its marks, so its centre is a mean and needn't be a level. Weight in a distant band can pull a mark far out, and the centre too.", "Densities of states are of both spins, and are converged to about 5%, except beside narrow peaks and in dips. Those at the Fermi level are averaged over about 0.1 eV, so beside a steep edge they take in its tail.", "The rest of the states lies in shells that aren't named, such as most elements' outer s, or in no orbital, as between the atoms. Most metals' empty p shells aren't projected on, so their neighbours' counts and shares take in part of that weight.", "The d shells of La and Ce are wide enough to take in part of the neighbours' states, so their weight in the filled states and at the Fermi level can be too high.", "The f shell of La is empty in the free atom, so its count is mixed in from other states, and its weight in the filled states and at the Fermi level depends much on the projection.", "These states are calculated without spin–orbit coupling, which would split Ce 4f and Sb 5p.", "The remaining notes are on the crystal's structure and ground state.", "r²SCAN leaves the 4f electron of trivalent Ce at the Fermi level, which can make an insulator a metal. A partly filled 4f shell has several states in r²SCAN, and a calculation can end in one that is up to 0.1 eV per atom above the lowest.", "r²SCAN+rVV10 can give a metal moments that are too large, or that the real one lacks, and can choose the wrong order."], "caution": "The crystal's structure or ground state is in some doubt; see the notes after the results.", "values": {"filled_shells": {"La 5d": {"electrons_per_atom": 2.2, "centre_eV": -2.49, "lower_mark_eV": null, "upper_mark_eV": -0.7}, "La 4f": {"electrons_per_atom": 0.2, "centre_eV": -1.36, "lower_mark_eV": -4.9, "upper_mark_eV": -0.3}, "Ce 5d": {"electrons_per_atom": 2.3, "centre_eV": -2.57, "lower_mark_eV": null, "upper_mark_eV": -0.7}, "Ce 4f": {"electrons_per_atom": 1.2, "centre_eV": -0.35, "lower_mark_eV": -1.5, "upper_mark_eV": -0.1}, "Ag 4d": {"electrons_per_atom": 9.8, "centre_eV": -4.83, "lower_mark_eV": -5.5, "upper_mark_eV": -3.6}, "Sb 5s": {"electrons_per_atom": 1.6, "centre_eV": -9.16, "lower_mark_eV": -10.6, "upper_mark_eV": -5.0}, "Sb 5p": {"electrons_per_atom": 3.5, "centre_eV": -2.49, "lower_mark_eV": -5.5, "upper_mark_eV": -0.7}}, "states_at_the_fermi_level_per_eV_per_atom": 0.37, "mean_states_per_eV_per_atom_in_ranges_from_the_fermi_level": {"−1.5 to 0 eV": 0.66, "−0.3 to 0 eV": 0.55, "0 to 0.3 eV": 0.22, "0 to 1.5 eV": 0.95}, "shares_at_the_fermi_level_percent": {"Ce 4f": 47, "Sb 5p": 32, "Ce 5d": 6, "La 5d": 5, "Sb 5s": 3, "Ag 4d": 3, "La 4f": 2, "the rest": 2}, "states_at_the_fermi_level_per_eV_per_atom_of_its_element": {"La 5d": 0.16, "La 4f": 0.056, "Ce 5d": 0.17, "Ce 4f": 1.42, "Ag 4d": 0.04, "Sb 5s": 0.02, "Sb 5p": 0.24}}, "structure": {"cell": {"a": 4.382, "c": 10.779}, "sites": [["La", "1a", 0, 0, 0], ["Ce", "1b", 0.5, 0.5, 0.4747], ["Ag", "2c", 0.5, 0, 0.7333], ["Sb", "1a", 0, 0, 0.5604], ["Sb", "1b", 0.5, 0.5, 0.9038], ["Sb", "2c", 0.5, 0, 0.2413]], "relaxed_in": "r²SCAN+rVV10", "starting_structure": "a calculated one from the Open Quantum Materials Database"}, "ground_state": {"method": "r²SCAN+rVV10", "program": "our DFT code", "energy_above_hull_meV_per_atom": 0, "magnetic_order": "ferromagnetic", "kind_of_order_is_decided_in_this_method": false}, "notes_on_the_results": {"notes": ["Part of La 5d lies far down, among the s bands, which pull its lower mark down to −8.0 eV, so that isn't given as a value.", "Part of Ce 5d lies far down, among the s bands, which pull its lower mark down to −8.1 eV, so that isn't given as a value.", "Within 1.5 eV of the Fermi level the density of states, per eV and atom and averaged over about 0.1 eV, is highest (2.90) at +1.45 eV. Within 1.5 eV of the Fermi level it is lowest (0.17) at +0.30 eV.", "The remaining notes are on the crystal's structure and ground state.", "The magnetic order is undecided, since the lowest states are too close to rank with confidence.", "The magnetic order is in doubt, since the runs that ranked the orders may have filled the orbitals differently."]}, "run_times": {"this_property": ["Our DFT code, r²SCAN+rVV10 single point with density of states (8 atoms, 432 k-points, 21×21×21 k-mesh for the density of states, spin-polarised): 8.7 min on 16 vCPUs (Intel Xeon)."]}}